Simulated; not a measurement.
{"formula": "ScZr2Ni4Ge2Si2", "space_group": "Immm", "property": "plasma frequency and Fermi velocity", "method": {"name": "r²SCAN", "program": "The DFT code and BoltzTraP2 26.3.1", "known_error": "In our tests on 28 metals, its plasma frequencies missed the measured ones by 13% in the median and were mostly too high, most of all in the magnets Fe and FeSn, at 1.7 and 2.6 times the measured."}, "notes": ["BoltzTraP2 interpolated the bands from 210 irreducible k-points. The sums over the Fermi surface are at 300 K, without spin–orbit coupling. The plasma frequency is Drude's, unscreened. All electrons are taken to have one mean free path λ, which isn't calculated. Correlations that make electrons heavier are left out."], "values": {"plasma_frequency_eV": 2.35, "rms_fermi_velocity_1e5_m_per_s": 2.18, "resistivity_times_mean_free_path_1e-16_ohm_m2": 25.3, "lowest_plasma_frequency_eV": 1.47, "highest_plasma_frequency_eV": 2.91, "resistivity_times_mean_free_path_along_best_axis_1e-16_ohm_m2": 16.0, "resistivity_times_mean_free_path_along_worst_axis_1e-16_ohm_m2": 44.4}, "structure": {"cell": {"a": 3.867, "b": 6.423, "c": 12.882}, "sites": [["Sc", "2a", 0, 0, 0], ["Zr", "4j", 0.5, 0, 0.3715], ["Ni", "8l", 0, 0.3012, 0.3183], ["Ge", "4h", 0, 0.2013, 0.5], ["Si", "4i", 0, 0, 0.2143]], "relaxed_in": "r²SCAN", "starting_structure": "a calculated one from the Open Quantum Materials Database"}, "ground_state": {"method": "r²SCAN", "program": "dft", "energy_above_hull_meV_per_atom": 2, "magnetic_order": "none"}, "notes_on_the_results": {"notes": ["The plasma frequency is 2.91 eV along b, 2.44 along a and 1.47 along c, with a root mean square of 2.35. On their own k-mesh, these sums have 0.65 states per eV and atom at the Fermi level.", "The resistivity times λ is 16.0 × 10⁻¹⁶ Ω m² along b, 29.9 along a and 44.4 along c, with a harmonic mean of 25.3."]}, "run_times": {"this_property": ["r²SCAN single point with band energies, 3 runs (11 atoms, 288 k-points): from 11 s (bands at 93 k-points) to 17 s (bands at 320 k-points) on 16 vCPUs (AMD EPYC), summing to 42 s.", "BoltzTraP2, band interpolation and Boltzmann transport, 2 runs (11 atoms, 6 bands): 4 s (93 irreducible k-points) and 4 s (210 irreducible k-points) on 4 vCPUs (AMD EPYC).", "Together these used 12 vCPU-minutes."]}}